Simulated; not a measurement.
{"formula": "Pt2CuSn", "space_group": "P4/mmm", "property": "optical response and colour of a metal", "method": {"name": "r²SCAN", "program": "dft", "known_error": "In our tests on 21 metals, its reflectance near 633 nm missed the measured one by 4 percentage points in the median, but by 19 to 28 in copper, TiN and AuAl₂, and in an earlier test by 38 in VN."}, "notes": ["The spectrum is that of independent particles, without local fields or spin–orbit coupling. The free electrons' damping isn't calculated, but taken as 0.1 eV. The transitions between bands are smeared by 0.1 eV, and their lifetimes, which would smooth peaks and dips, are left out.", "A reflectance is a flat surface's at normal incidence, and the colour is that of its mirror reflection in daylight. They and ε are means over polarisations. The film is free-standing and has that mean ε, and the sunlight is AM1.5G. The sphere is far smaller than the wavelength, and a value for a range is a mean over photon energy.", "r²SCAN puts the filled d bands of Cu too high, so any transitions from them begin too low, in a true metal by some tenths of an eV.", "The lowest plasmon is taken as the first energy at which ε₁ rises through zero with an ε₂ under 2, or under 5 if that zero is sharp. The strongest peak of energy loss can lie far higher. Over 8 eV ε₁ often grazes zero, so the plasmon can be many eV wide, and another zero could have counted. Its energy hasn't been tested against measurement."], "caution": "The crystal's structure or ground state is in some doubt; see the notes after the results.", "structure": {"cell": {"a": 4.01, "c": 3.867}, "sites": [["Pt", "2e", 0, 0.5, 0.5], ["Cu", "1a", 0, 0, 0], ["Sn", "1c", 0.5, 0.5, 0]], "relaxed_in": "r²SCAN", "starting_structure": "a calculated one from the Alexandria database"}, "values": {"unscreened_plasma_energy_of_free_electrons_eV": 6.42, "least_unscreened_plasma_energy_over_polarisations_eV": 5.35, "polarisation_of_plasmon_and_onset": "along c", "lowest_plasmon_eV": 15.17, "interband_onset_eV": null, "reflectance_percent": {"450 nm": 51, "550 nm": 55, "633 nm": 54, "650 nm": 54}, "permittivity_at_633_nm": {"ε1": 2.2, "ε2": 20}, "interband_ε2": {"0.5 eV": 25, "0.75 eV": 15, "1 eV": 12, "1.25 eV": 10, "1.5 eV": 14, "2 eV": 20, "3 eV": 14, "5 eV": 7.4}, "colour_CIELAB": {"L*": 78, "a*": 0, "b*": 3, "C*": 3}, "sunlight_absorbed_by_an_opaque_piece_percent": 41, "daylight_through_a_10_nm_film_percent": 24, "width_of_hyperbolic_range_eV": 0.0, "absorption_of_a_small_sphere_in_water_um2_per_um3": {"400 to 700 nm": 15, "700 to 1350 nm": 6.6}, "mean_interband_ε2_from_800_to_2500_nm": 14}, "ground_state": {"method": "r²SCAN", "program": "dft", "energy_above_hull_meV_per_atom": 60, "magnetic_order": "none"}, "notes_on_the_results": {"notes": ["The free electrons' plasma energy is 6.42 eV (5.3 across c and 8.1 along c). The plasmon is given for light polarised along c, where the crystal conducts best. That polarisation's ε₁ first rises through zero at 4.52 eV, but with an ε₂ of 6.9 that is too damped to count as a plasmon. The lowest zero that is sharp, or has little loss, is the plasmon at 15.17 eV.", "Up to 8 eV, the mean ε₂ of the transitions between bands has local peaks of 26 at 0.4 eV and 20 at 2.0 eV. For light polarised along c, the ε₂ of the transitions between bands is already over 1 at 0.3 eV, the lowest energy that is looked at, so no onset is given. A clear window, in which it stays under 1 just above the plasmon, is looked for only where the plasmon lies under 5 eV.", "At 633 nm, by axis, ε is 5.9 + 22i across c and −5.3 + 18i along c. Depending on the polarisation, it reflects 52% across c and 58% along c, a contrast of 7 points by the unrounded values.", "The absorption of a small sphere of it in water has no strong, clear peak between 0.5 and 5 eV, but rises to 52 μm² per μm³ by 5 eV. The sphere's plasmon needs ε₁ near −3.5 and a small ε₂.", "From 1.25 eV to 2.88 eV, ε₁ is negative for one polarisation and positive for another, and that is the widest of several such stretches. But to count as hyperbolic it has to be larger in size than ε₂ in both, and no such range is 0.05 eV wide. Within that stretch it comes nearest at 1.60 eV, where ε is 9.1 + 17i across c and −9.8 + 15i along c.", "The remaining notes are on the crystal's structure and ground state.", "Another structure of this formula, one from Alexandria in space group I4/mmm, lies 17 meV per atom below the crystal."]}, "run_times": {"this_property": ["r²SCAN single point with independent-particle optics (4 atoms, 972 k-points, 66 bands, k·p interpolation between the k-points): 43 s on 4 vCPUs (Intel Xeon)."]}}